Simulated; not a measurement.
{"formula": "MgAl(HPO4)(PO4)·2H2O", "space_group": "P2_1", "property": "phonon spectrum", "method": {"name": "harmonic phonons by finite displacements in r²SCAN", "program": "The DFT code for the forces and phonopy 4.13 for the interpolation, with our own scripts for the force constants and sums", "known_error": "In our tests of r²SCAN on insulators without moments, the highest optical frequency at Γ, without any longitudinal shift, was typically 1.3% from the measured one (91 crystals) and the entropy at 298 K 1.2% (62), with nine in ten within about 6 and 4%, but one soft polar mode was 30% too low."}, "notes": ["The force constants are from frozen waves at 8 distinct wavevectors, on a superlattice that is at least 9 Å across.", "The LO–TO splitting is from Born charges and ε∞ found by perturbation theory with r²SCAN.", "The optical frequencies at Γ are without the shift of the longitudinal modes.", "On a superlattice under 10 Å across the displacements may be off by 5% or more, since it has few of the long waves on which they rest.", "The sums over the modes are given whether or not the crystal survives to each temperature, and leave out anharmonicity and thermal expansion.", "An instability between the calculated wavevectors could be missed, as could a weak one to a uniform strain.", "The Debye temperature is that of a Debye spectrum with the same mean frequency, and can lie far from the usual one, which rests on the sound waves.", "The dispersion's lines are in the reciprocal axes of the conventional cell, and run from Γ up to the wave that doubles the primitive cell. A point with * is interpolated, which is least sure for the lowest branches, and can make a real mode imaginary. At ζ = 0 the longitudinal modes have their shift for that direction. On a superlattice under 10 Å across, a low mode with * can be off by half or more, as one was in our test of HfVGe. Only the lowest and the highest modes are listed, and … stands for the rest.", "Wavevectors q are in the reciprocal axes of the conventional cell.", "The remaining notes are on the crystal's structure and ground state.", "The gap in r²SCAN is typically 20 to 30% too narrow, by our tests."], "structure": {"cell": {"a": 4.986, "b": 7.767, "c": 9.933, "beta": 102.92}, "sites": [["Mg", "2a", 0.0132, -0.0058, 0.3484], ["Al", "2a", 0.2249, 0.5403, 0.1265], ["H", "2a", 0.249, 0.1447, 0.1678], ["H", "2a", 0.25, 0.7367, 0.8297], ["H", "2a", 0.2484, 0.8252, 0.6893], ["H", "2a", 0.2847, 0.2741, 0.4934], ["H", "2a", 0.4143, 0.9739, 0.2054], ["P", "2a", 0.3087, 0.2571, 0.9201], ["P", "2a", 0.3614, 0.6092, 0.4353], ["O", "2a", 0.1129, 0.1029, 0.8838], ["O", "2a", 0.1583, 0.7379, 0.7327], ["O", "2a", 0.2106, 0.7767, 0.4128], ["O", "2a", 0.2337, 0.0281, 0.1996], ["O", "2a", 0.238, 0.4775, 0.5165], ["O", "2a", 0.252, 0.3377, 0.054], ["O", "2a", 0.2853, 0.3826, 0.8035], ["O", "2a", 0.3297, 0.149, 0.4823], ["O", "2a", 0.3942, 0.6851, 0.0372], ["O", "2a", 0.3983, 0.5234, 0.2989]], "relaxed_in": "r²SCAN", "starting_structure": "a calculated one from the Materials Cloud three-dimensional crystals database, as copied in the data set Massive Atomic Diversity"}, "values": {"has_imaginary_modes": false, "highest_frequency_cm-1": 3759, "optical_frequencies_at_gamma_cm-1": [86, 88, 94, 105, 107, 110, 122, 133, 140, 148, 153, 157, 159, 163, 170, 171, 188, 195, 203, 208, 213, 217, 219, 225, 229, 246, 248, 254, 258, 265, 276, 290, 296, 305, 326, 351, 351, 359, 373, 383, 396, 403, 409, 411, 417, 418, 437, 453, 456, 467, 468, 476, 482, 493, 496, 512, 518, 520, 532, 551, 558, 564, 572, 586, 590, 624, 624, 671, 685, 697, 706, 717, 730, 741, 750, 803, 806, 859, 877, 891, 914, 1012, 1016, 1034, 1040, 1045, 1081, 1082, 1090, 1095, 1151, 1182, 1186, 1201, 1230, 1319, 1333, 1631, 1637, 1673, 1673, 2869, 2946, 3323, 3328, 3648, 3649, 3662, 3668, 3754, 3754], "highest_longitudinal_frequency_at_gamma_cm-1": 3759, "frequencies_at_zone_boundary_cm-1": {"q = (0, 0, 1/2)": [49, 55, 65, 67, 92, 95, 106, 108, 116, 123, 131, 138, 140, 148, 152, 153, 162, 171, 171, 182, 184, 203, 208, 215, 218, 221, 225, 226, 243, 244, 258, 260, 277, 283, 290, 305, 313, 321, 349, 356, 360, 379, 380, 393, 408, 411, 414, 415, 425, 447, 449, 460, 464, 476, 482, 482, 492, 507, 508, 522, 523, 531, 551, 560, 566, 579, 593, 606, 619, 620, 673, 687, 697, 704, 725, 732, 743, 750, 809, 815, 859, 877, 891, 921, 1012, 1030, 1042, 1045, 1063, 1073, 1091, 1092, 1120, 1151, 1188, 1193, 1218, 1228, 1319, 1337, 1634, 1635, 1673, 1674, 2869, 2946, 3323, 3327, 3648, 3651, 3662, 3672, 3755, 3758], "q = (0, 1/2, 0)": [66, 66, 76, 76, 91, 91, 106, 106, 118, 118, 132, 132, 148, 148, 153, 153, 165, 165, 179, 179, 200, 200, 207, 207, 222, 222, 232, 232, 244, 244, 258, 258, 276, 276, 292, 292, 313, 313, 351, 351, 373, 373, 386, 386, 409, 409, 419, 419, 435, 435, 439, 439, 472, 472, 484, 484, 502, 502, 514, 514, 528, 528, 554, 554, 576, 576, 599, 599, 623, 623, 680, 680, 704, 704, 729, 729, 743, 743, 804, 804, 867, 867, 904, 904, 1020, 1020, 1033, 1033, 1073, 1073, 1090, 1090, 1117, 1117, 1192, 1192, 1243, 1243, 1331, 1331, 1635, 1635, 1674, 1674, 2938, 2938, 3329, 3329, 3648, 3648, 3670, 3670, 3755, 3755], "q = (0, 1/2, 1/2)": [69, 69, 78, 78, 96, 96, 111, 111, 118, 118, 126, 126, 148, 148, 154, 154, 169, 169, 176, 176, 191, 191, 206, 206, 221, 221, 228, 228, 246, 246, 258, 258, 281, 281, 297, 297, 312, 312, 348, 348, 375, 375, 379, 379, 410, 410, 427, 427, 428, 428, 438, 438, 471, 471, 487, 487, 504, 504, 512, 512, 529, 529, 550, 550, 594, 594, 598, 598, 609, 609, 682, 682, 702, 702, 730, 730, 742, 742, 808, 808, 867, 867, 905, 905, 1019, 1019, 1034, 1034, 1072, 1072, 1091, 1091, 1119, 1119, 1190, 1190, 1241, 1241, 1331, 1331, 1635, 1635, 1674, 1674, 2932, 2932, 3328, 3328, 3649, 3649, 3670, 3670, 3755, 3755], "q = (1/2, 0, 0)": [75, 88, 97, 102, 106, 113, 114, 127, 131, 139, 147, 152, 157, 157, 163, 166, 170, 176, 179, 185, 196, 197, 202, 209, 216, 218, 232, 238, 244, 251, 252, 262, 273, 286, 287, 294, 302, 326, 348, 351, 353, 366, 377, 383, 386, 394, 407, 423, 428, 435, 453, 454, 457, 471, 479, 484, 502, 505, 509, 522, 526, 538, 553, 560, 574, 576, 585, 585, 632, 639, 659, 666, 701, 707, 720, 726, 732, 752, 808, 810, 873, 882, 900, 911, 1014, 1023, 1034, 1053, 1066, 1070, 1083, 1121, 1134, 1154, 1162, 1186, 1205, 1211, 1338, 1338, 1636, 1639, 1675, 1678, 2880, 2930, 3340, 3349, 3648, 3649, 3662, 3663, 3753, 3754], "q = (1/2, 0, 1/2)": [78, 89, 101, 104, 106, 116, 118, 123, 135, 142, 148, 149, 151, 156, 156, 161, 172, 173, 186, 188, 195, 197, 209, 213, 214, 221, 225, 233, 243, 254, 255, 260, 275, 276, 289, 291, 303, 328, 347, 352, 357, 362, 376, 378, 388, 396, 412, 415, 436, 440, 443, 454, 460, 475, 480, 496, 498, 501, 509, 511, 528, 538, 551, 560, 569, 576, 583, 591, 634, 645, 659, 667, 702, 704, 720, 726, 728, 753, 808, 811, 873, 882, 901, 911, 1019, 1026, 1028, 1050, 1066, 1073, 1083, 1120, 1136, 1152, 1169, 1183, 1201, 1214, 1337, 1338, 1637, 1638, 1676, 1677, 2880, 2929, 3341, 3348, 3648, 3649, 3662, 3663, 3753, 3754], "q = (1/2, 1/2, 1/2)": [80, 80, 100, 100, 110, 110, 129, 129, 134, 134, 143, 143, 147, 147, 164, 164, 177, 177, 185, 185, 194, 194, 214, 214, 219, 219, 240, 240, 249, 249, 263, 263, 274, 274, 292, 292, 307, 307, 347, 347, 360, 360, 379, 379, 392, 392, 416, 416, 432, 432, 446, 446, 463, 463, 483, 483, 509, 509, 513, 513, 535, 535, 549, 549, 578, 578, 584, 584, 632, 632, 665, 665, 704, 704, 721, 721, 748, 748, 807, 807, 877, 877, 906, 906, 1019, 1019, 1039, 1039, 1076, 1076, 1090, 1090, 1147, 1147, 1173, 1173, 1213, 1213, 1339, 1339, 1638, 1638, 1676, 1676, 2912, 2912, 3343, 3343, 3648, 3648, 3663, 3663, 3754, 3754], "q = (1/2, 1/2, 0)": [81, 81, 96, 96, 117, 117, 124, 124, 136, 136, 139, 139, 149, 149, 161, 161, 167, 167, 184, 184, 203, 203, 214, 214, 222, 222, 240, 240, 250, 250, 260, 260, 279, 279, 286, 286, 307, 307, 347, 347, 361, 361, 378, 378, 395, 395, 418, 418, 433, 433, 444, 444, 461, 461, 484, 484, 502, 502, 517, 517, 534, 534, 550, 550, 579, 579, 585, 585, 632, 632, 663, 663, 703, 703, 722, 722, 749, 749, 806, 806, 877, 877, 905, 905, 1019, 1019, 1039, 1039, 1075, 1075, 1091, 1091, 1145, 1145, 1175, 1175, 1212, 1212, 1339, 1339, 1638, 1638, 1676, 1676, 2912, 2912, 3343, 3343, 3648, 3648, 3663, 3663, 3753, 3753]}, "dispersion_cm-1": {"(ζ, 0, 0)": {"ζ = 0": [0, 0, 0, 87, 88, 94, 105, 107, 110, 123, 133, 141, 149, 153, 157, 159, 164, "…", 3651, 3662, 3668, 3754, 3754], "ζ = 1/4*": [56, 59, 84, 99, 105, 107, 111, 119, 123, 132, 134, 142, 147, 153, 159, "…", 3650, 3661, 3666, 3753, 3754], "ζ = 1/2": [75, 88, 97, 102, 106, 113, 114, 127, 131, 139, 147, 151, 157, 157, 163, 166, "…", 3649, 3662, 3663, 3753, 3754]}, "(0, ζ, 0)": {"ζ = 0": [0, 0, 0, 86, 89, 94, 105, 107, 110, 122, 134, 141, 148, 153, 158, 159, 163, "…", 3649, 3668, 3671, 3754, 3757], "ζ = 1/4*": [36, 43, 61, 80, 89, 95, 103, 105, 120, 122, 130, 139, 142, 151, 154, "…", 3649, 3669, 3671, 3754, 3756], "ζ = 1/2": [66, 66, 76, 76, 91, 91, 106, 106, 118, 118, 132, 132, 148, 148, 153, 153, 165, 165, 179, 179, 200, 200, 207, 207, 222, 222, 232, 232, 244, 244, "…", 2938, 2938, 3329, 3329, 3648, 3648, 3670, 3670, 3755, 3755]}, "(0, 0, ζ)": {"ζ = 0": [0, 0, 0, 86, 88, 94, 105, 107, 110, 125, 133, 141, 149, 153, 157, 159, 165, "…", 3651, 3662, 3673, 3754, 3758], "ζ = 1/4*": [29, 32, 51, 78, 89, 94, 101, 107, 113, 129, 133, 139, 144, 152, 155, "…", 3651, 3662, 3673, 3755, 3758], "ζ = 1/2": [49, 55, 65, 67, 92, 95, 105, 108, 116, 123, 131, 138, 140, 148, 152, "…", 3651, 3662, 3672, 3755, 3758]}}, "density_of_states": {"bin_width_cm-1": 200, "percent_of_modes": [19, 20, 20, 9, 5, 11, 4, 0, 4, 0, 0, 0, 0, 0, 2, 0, 2, 0, 5]}, "mean_frequency_cm-1": 813, "mean_frequency_by_element_cm-1": {"Mg": 318, "Al": 481, "H": 1670, "P": 651, "O": 500}, "debye_temperature_of_the_mean_frequency_K": 1560, "widest_gap_cm-1": 1191, "branch_groups": [{"branches": 38, "range_cm-1": [0, 332], "kinetic_energy_percent": {"O": 73}}, {"branches": 32, "range_cm-1": [346, 645], "kinetic_energy_percent": {"O": 53, "H": 24}}, {"branches": 8, "range_cm-1": [657, 755], "kinetic_energy_percent": {"O": 32, "H": 28, "Al": 22, "P": 16}}, {"branches": 2, "range_cm-1": [803, 818], "kinetic_energy_percent": {"H": 82, "O": 11}}, {"branches": 2, "range_cm-1": [859, 883], "kinetic_energy_percent": {"H": 44, "O": 39, "P": 17}}, {"branches": 2, "range_cm-1": [891, 923], "kinetic_energy_percent": {"H": 50, "O": 32, "P": 17}}, {"branches": 14, "range_cm-1": [1012, 1252], "kinetic_energy_percent": {"O": 70, "P": 26}}, {"branches": 2, "range_cm-1": [1319, 1344], "kinetic_energy_percent": {"H": 82, "O": 10}}, {"branches": 2, "range_cm-1": [1631, 1642], "kinetic_energy_percent": {"H": 92}}, {"branches": 2, "range_cm-1": [1673, 1678], "kinetic_energy_percent": {"H": 93}}, {"branches": 2, "range_cm-1": [2869, 2950], "kinetic_energy_percent": {"H": 93}}, {"branches": 2, "range_cm-1": [3323, 3349], "kinetic_energy_percent": {"H": 94}}, {"branches": 2, "range_cm-1": [3648, 3652], "kinetic_energy_percent": {"H": 96}}, {"branches": 2, "range_cm-1": [3661, 3673], "kinetic_energy_percent": {"H": 94}}, {"branches": 2, "range_cm-1": [3753, 3759], "kinetic_energy_percent": {"H": 93}}], "zero_point_energy_meV_per_atom": 151.2, "vibrational_free_energy_meV_per_atom": {"50 K": 151, "100 K": 150, "200 K": 144, "298 K": 133, "600 K": 72, "1000 K": -54}, "vibrational_entropy_J_per_K_mol_atoms": {"50 K": 0.7, "100 K": 3.1, "200 K": 8.4, "298 K": 13.3, "600 K": 24.9, "1000 K": 35.3}, "isochoric_heat_capacity_J_per_K_mol_atoms": {"50 K": 1.8, "100 K": 5.2, "200 K": 10.4, "298 K": 13.8, "600 K": 19.0, "1000 K": 21.5}, "isochoric_specific_heat_at_298_K_J_per_g_K": 0.946, "mean_on_site_force_constant_N_per_m": {"Mg": 171, "Al": 465, "H": 264, "P": 1066, "O": 436}, "rms_displacement_along_one_axis_at_298_K_Å": {"Mg": 0.089, "Al": 0.082, "H": 0.182, "P": 0.079, "O": 0.111}, "rms_displacement_along_one_axis_at_0_K_Å": {"Mg": 0.053, "Al": 0.046, "H": 0.145, "P": 0.042, "O": 0.064}, "rms_displacement_by_axis_at_298_K_Å": {"Mg": {"a": 0.09, "b": 0.088, "c": 0.087}, "Al": {"a": 0.082, "b": 0.083, "c": 0.08}, "H": {"a": 0.186, "b": 0.17, "c": 0.187}, "P": {"a": 0.079, "b": 0.079, "c": 0.079}, "O": {"a": 0.111, "b": 0.107, "c": 0.113}}}, "ground_state": {"method": "r²SCAN", "program": "dft", "energy_above_hull_meV_per_atom": 8, "magnetic_order": "none"}, "notes_on_the_results": {"notes": ["The zone's boundary is listed only where a wave doubles the cell. The softest mode there has 60% of its kinetic energy on O, 23% on P and 11% on Mg, and moves the atoms mostly along a. O moves furthest."]}, "run_times": {"this_property": ["r²SCAN single point (38 atoms, 32 k-points): 62 s on 4 vCPUs (Intel Xeon).", "r²SCAN single point, 513 runs: from 4 s (38 atoms, 32 k-points) to 33 s (76 atoms, 16 k-points) on 16 vCPUs, summing to 1.8 h.", "r²SCAN DFPT permittivity and Born charges with their ground state (38 atoms, 30 k-points, further k-points of its own for the field's response): 18 s on 16 vCPUs (Intel Xeon).", "phonopy, phonon spectrum and thermal properties from given force constants (38 atoms): 37 s on 4 vCPUs (Intel Xeon).", "phonopy, phonon density of states from given force constants (38 atoms): 10 s on 4 vCPUs (Intel Xeon).", "phonopy, phonon dispersion from given force constants (38 atoms): 2 s on 4 vCPUs (Intel Xeon).", "Together these used 30 vCPU-hours."]}}